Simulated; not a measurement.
{"material": "Zn(0001) on TiSi(110) (FeB structure)", "family": "metal films on silicides and a germanide", "design": {"metal": "Zn(0001)", "substrate": "TiSi(110)"}, "interface": "Zn(0001) on TiSi(110) (FeB structure)", "metal_structure": "hcp", "model": "A clean film on a clean face, at 0 K. It is strained to a common cell with at least six of its atoms to a layer, and never to a smaller one or a multiple of that, even where the two lattices match, so it usually meets the face at many different sites. The work of adhesion is the work to part them, or twice the metal's surface energy if that is less. The contact angle follows from it by the Young–Dupré equation.", "method": "r²SCAN+rVV10 with PAW at 450 eV, in the DFT code. The learned potential PET-MAD searched for the face's reconstruction and the film's placing, and DFT relaxed the lowest that it found, with the ceramic's lower half held and the film's outer layers rigid. There is no dipole correction. Each material's crystal and surface energy, and an insulator's band edges, were calculated once beforehand, and aren't among this design's timed runs.", "check_against_measurements": {"summary": "No measurement of wetting was found for these crystals, so the values are unchecked. On insulating oxides and halides, the same method's changes were 0.73 J/m² off, against 0.84 for predicting none.", "properties": {}}, "caution": "Some of these results are doubtful; see the notes after them.", "work_of_adhesion_J_per_m2": 1.15, "work_to_part_J_per_m2": 1.83, "work_to_part_before_sides_relax_J_per_m2": 2.81, "work_to_part_by_PET_MAD_J_per_m2": 1.69, "given_back_as_sides_relax_J_per_m2": {"film": 0.87, "ceramic": 0.11}, "contact_angle_degrees": 0, "metal_surface_energy_J_per_m2": 0.58, "ceramic_surface_energy_mean_of_both_faces_J_per_m2": 2.13, "first_layer_above_highest_ceramic_atom_angstrom": 1.61, "first_layer_to_nearest_ceramic_atom": {"Zn–Ti": {"least_angstrom": 2.67, "mean_angstrom": 2.85, "film_atoms": 19, "film_atoms_near_the_least": 18, "near_means_within_angstrom": 0.35}, "Zn–Si": {"least_angstrom": 2.4, "mean_angstrom": 2.68, "film_atoms": 19, "film_atoms_near_the_least": 15, "near_means_within_angstrom": 0.35}}, "in_the_top_angstrom_of_a_cell_of_the_bare_face": "2 Ti and 2 Si", "area_angstrom2": 111.1, "film_principal_strains": [0.0426, -0.0545], "angle_as_laid_between_film_shortest_in_plane_bond_and_face_shortest_repeat_degrees": 8.5, "k_mesh": [3, 2, 1], "crystals": ["TiSi is indexed in Pnma, with a = 6.490 Å, b = 3.627 Å, c = 4.982 Å, as DFT relaxed it. It started from the Materials Project's entry mp-7092, which PET-MAD relaxed first."], "structure_relaxed_by_PET_MAD": {"cell_angstrom": [[-7.435, 4.982, 0.0], [-7.435, -9.964, 0.0], [0.0, 0.0, 28.789]], "elements": ["Ti", "Ti", "Ti", "Si", "Si", "Si", "Si", "Si", "Si", "Ti", "Ti", "Ti", "Ti", "Ti", "Ti", "Si", "Si", "Si", "Si", "Si", "Si", "Ti", "Ti", "Ti", "Ti", "Ti", "Ti", "Si", "Si", "Si", "Si", "Si", "Si", "Ti", "Ti", "Ti", "Ti", "Ti", "Ti", "Si", "Si", "Si", "Si", "Si", "Si", "Ti", "Ti", "Ti", "Ti", "Ti", "Ti", "Si", "Si", "Si", "Si", "Si", "Si", "Ti", "Ti", "Ti", "Ti", "Ti", "Ti", "Si", "Si", "Si", "Si", "Si", "Si", "Ti", "Ti", "Ti", "Zn", "Zn", "Zn", "Zn", "Zn", "Zn", "Zn", "Zn", "Zn", "Zn", "Zn", "Zn", "Zn", "Zn", "Zn", "Zn", "Zn", "Zn", "Zn", "Zn", "Zn", "Zn", "Zn", "Zn", "Zn", "Zn", "Zn", "Zn", "Zn", "Zn", "Zn", "Zn", "Zn", "Zn", "Zn", "Zn", "Zn", "Zn", "Zn", "Zn", "Zn", "Zn", "Zn", "Zn", "Zn", "Zn", "Zn", "Zn", "Zn", "Zn", "Zn", "Zn", "Zn", "Zn", "Zn", "Zn", "Zn", "Zn", "Zn", "Zn", "Zn", "Zn", "Zn", "Zn", "Zn", "Zn", "Zn", "Zn", "Zn", "Zn", "Zn", "Zn", "Zn", "Zn", "Zn", "Zn"], "positions_angstrom": [[-11.619, -4.445, 5.5], [-4.183, 0.537, 5.5], [-4.183, -4.445, 5.5], [-10.778, -1.948, 5.557], [-10.778, -6.93, 5.557], [-3.343, -1.948, 5.557], [-14.07, -4.239, 5.789], [-6.635, 0.743, 5.789], [-6.635, -4.239, 5.789], [-5.826, -6.839, 6.436], [-5.826, 3.125, 6.436], [-5.826, -1.857, 6.436], [-8.749, -3.104, 6.877], [-8.749, -8.086, 6.877], [-8.749, 1.878, 6.877], [-8.023, -0.672, 7.066], [-8.023, -5.654, 7.066], [-0.588, -0.672, 7.066], [-11.188, -3.157, 7.554], [-3.753, 1.825, 7.554], [-3.753, -3.157, 7.554], [-10.446, -0.61, 7.901], [-10.446, -5.592, 7.901], [-3.01, -0.61, 7.901], [-13.323, -4.337, 8.375], [-5.887, 0.645, 8.375], [-5.887, -4.337, 8.375], [-5.128, -6.729, 8.849], [-5.128, 3.234, 8.849], [-5.128, -1.748, 8.849], [-8.335, -4.26, 9.093], [-8.335, -9.242, 9.093], [-8.335, 0.722, 9.093], [-7.588, -1.851, 9.51], [-7.588, -6.833, 9.51], [-7.588, 3.131, 9.51], [-10.45, -3.107, 9.989], [-3.019, 1.869, 9.983], [-3.021, -3.121, 10.005], [-9.7, -0.704, 10.416], [-9.701, -5.693, 10.391], [-2.264, -0.719, 10.406], [-12.912, -3.214, 10.689], [-5.493, 1.757, 10.666], [-5.487, -3.221, 10.679], [-4.705, -5.614, 11.138], [-12.15, -5.615, 11.104], [-4.714, -0.64, 11.133], [-7.613, -4.322, 11.605], [-7.622, -9.294, 11.612], [-7.622, 0.66, 11.606], [-6.848, -6.746, 11.967], [-6.874, 3.208, 11.938], [-6.868, -1.77, 11.957], [-10.073, -4.247, 12.237], [-2.682, 0.733, 12.228], [-10.082, 0.722, 12.296], [-9.3, -1.84, 12.735], [-9.285, -6.83, 12.679], [-1.863, -1.846, 12.745], [-12.155, -3.115, 13.172], [-4.785, 1.869, 13.102], [-4.782, -3.115, 13.139], [-11.433, -0.697, 13.684], [-11.442, -5.67, 13.579], [-3.979, -0.705, 13.67], [-7.132, -8.002, 13.996], [-7.181, 1.929, 13.972], [-7.193, -3.038, 13.978], [-6.474, -5.514, 14.125], [-13.888, -5.519, 14.05], [-6.425, -0.531, 14.085], [-23.241, -1.63, 15.744], [-16.477, -4.537, 14.368], [-18.013, -7.65, 15.32], [-19.362, -4.535, 15.951], [-20.458, -7.228, 16.045], [-19.506, -9.677, 16.014], [-21.936, -4.349, 16.46], [-23.036, -6.649, 15.891], [-22.171, -9.303, 16.453], [-23.139, -11.62, 15.922], [-23.941, -4.638, 14.57], [-25.387, -7.415, 15.475], [-24.006, -9.566, 14.494], [-24.364, -13.792, 16.738], [-27.934, -7.227, 16.098], [-26.74, -9.605, 15.87], [-18.072, -2.303, 15.207], [-29.282, -9.538, 16.506], [-20.567, -2.089, 16.134], [-15.769, -5.056, 18.679], [-18.2, -4.128, 18.793], [-17.712, -6.388, 17.522], [-20.541, -3.305, 18.486], [-20.067, -5.934, 18.473], [-19.253, -8.459, 18.449], [-23.068, -2.696, 18.316], [-22.595, -5.243, 18.744], [-21.888, -7.79, 18.491], [-21.534, -10.463, 18.666], [-24.645, -4.694, 17.261], [-24.344, -7.224, 17.992], [-23.91, -9.683, 18.545], [-23.63, -12.221, 18.65], [-19.152, -11.187, 18.4], [-26.249, -8.884, 18.431], [-25.873, -11.47, 17.709], [-21.206, -13.043, 18.542], [-20.731, -0.718, 18.676], [-22.288, -1.101, 20.918], [-17.2, -5.296, 20.918], [-16.809, -7.918, 20.918], [-19.548, -4.51, 20.918], [-19.157, -7.132, 20.918], [-18.766, -9.754, 20.918], [-21.896, -3.723, 20.918], [-21.505, -6.345, 20.918], [-21.114, -8.967, 20.918], [-20.722, -11.589, 20.918], [-23.853, -5.558, 20.918], [-23.462, -8.18, 20.918], [-23.07, -10.802, 20.918], [-22.679, -13.424, 20.918], [-25.81, -7.394, 20.918], [-25.418, -10.016, 20.918], [-17.592, -2.674, 20.918], [-27.766, -9.229, 20.918], [-19.94, -1.888, 20.918], [-15.766, -4.947, 23.289], [-18.114, -4.16, 23.289], [-17.722, -6.782, 23.289], [-20.462, -3.373, 23.289], [-20.07, -5.995, 23.289], [-19.679, -8.617, 23.289], [-22.81, -2.587, 23.289], [-22.418, -5.209, 23.289], [-22.027, -7.831, 23.289], [-21.636, -10.453, 23.289], [-24.766, -4.422, 23.289], [-24.375, -7.044, 23.289], [-23.984, -9.666, 23.289], [-23.592, -12.288, 23.289], [-19.288, -11.239, 23.289], [-26.332, -8.88, 23.289], [-25.94, -11.502, 23.289], [-21.244, -13.075, 23.289], [-20.853, -0.751, 23.289]]}, "structure_relaxed_by_DFT": {"cell_angstrom": [[-7.435, 4.982, 0.0], [-7.435, -9.964, 0.0], [0.0, 0.0, 28.789]], "elements": ["Ti", "Ti", "Ti", "Si", "Si", "Si", "Si", "Si", "Si", "Ti", "Ti", "Ti", "Ti", "Ti", "Ti", "Si", "Si", "Si", "Si", "Si", "Si", "Ti", "Ti", "Ti", "Ti", "Ti", "Ti", "Si", "Si", "Si", "Si", "Si", "Si", "Ti", "Ti", "Ti", "Ti", "Ti", "Ti", "Si", "Si", "Si", "Si", "Si", "Si", "Ti", "Ti", "Ti", "Ti", "Ti", "Ti", "Si", "Si", "Si", "Si", "Si", "Si", "Ti", "Ti", "Ti", "Ti", "Ti", "Ti", "Si", "Si", "Si", "Si", "Si", "Si", "Ti", "Ti", "Ti", "Zn", "Zn", "Zn", "Zn", "Zn", "Zn", "Zn", "Zn", "Zn", "Zn", "Zn", "Zn", "Zn", "Zn", "Zn", "Zn", "Zn", "Zn", "Zn", "Zn", "Zn", "Zn", "Zn", "Zn", "Zn", "Zn", "Zn", "Zn", "Zn", "Zn", "Zn", "Zn", "Zn", "Zn", "Zn", "Zn", "Zn", "Zn", "Zn", "Zn", "Zn", "Zn", "Zn", "Zn", "Zn", "Zn", "Zn", "Zn", "Zn", "Zn", "Zn", "Zn", "Zn", "Zn", "Zn", "Zn", "Zn", "Zn", "Zn", "Zn", "Zn", "Zn", "Zn", "Zn", "Zn", "Zn", "Zn", "Zn", "Zn", "Zn", "Zn", "Zn", "Zn", "Zn", "Zn", "Zn"], "positions_angstrom": [[-11.619, -4.445, 5.5], [-4.183, 0.537, 5.5], [-4.183, -4.445, 5.5], [-10.778, -1.948, 5.557], [-10.778, -6.93, 5.557], [-3.343, -1.948, 5.557], [-14.07, -4.239, 5.789], [-6.635, 0.743, 5.789], [-6.635, -4.239, 5.789], [-5.826, -6.839, 6.436], [-5.826, 3.125, 6.436], [-5.826, -1.857, 6.436], [-8.749, -3.104, 6.877], [-8.749, -8.086, 6.877], [-8.749, 1.878, 6.877], [-8.023, -0.672, 7.066], [-8.023, -5.654, 7.066], [-0.588, -0.672, 7.066], [-11.188, -3.157, 7.554], [-3.753, 1.825, 7.554], [-3.753, -3.157, 7.554], [-10.446, -0.61, 7.901], [-10.446, -5.592, 7.901], [-3.01, -0.61, 7.901], [-13.323, -4.337, 8.375], [-5.887, 0.645, 8.375], [-5.887, -4.337, 8.375], [-5.128, -6.729, 8.849], [-5.128, 3.234, 8.849], [-5.128, -1.748, 8.849], [-8.335, -4.26, 9.093], [-8.335, -9.242, 9.093], [-8.335, 0.722, 9.093], [-7.588, -1.851, 9.51], [-7.588, -6.833, 9.51], [-7.588, 3.131, 9.51], [-10.46, -3.11, 9.987], [-3.034, 1.87, 9.981], [-3.032, -3.119, 9.998], [-9.702, -0.71, 10.408], [-9.702, -5.7, 10.384], [-2.266, -0.72, 10.399], [-12.933, -3.211, 10.686], [-5.514, 1.76, 10.667], [-5.504, -3.216, 10.678], [-4.731, -5.611, 11.127], [-12.179, -5.612, 11.094], [-4.736, -0.635, 11.128], [-7.634, -4.337, 11.618], [-7.644, -9.303, 11.628], [-7.646, 0.645, 11.633], [-6.87, -6.767, 11.971], [-6.9, 3.188, 11.936], [-6.887, -1.786, 11.954], [-10.107, -4.261, 12.232], [-2.724, 0.729, 12.229], [-10.118, 0.724, 12.287], [-9.323, -1.845, 12.7], [-9.311, -6.827, 12.664], [-1.896, -1.832, 12.713], [-12.17, -3.095, 13.166], [-4.828, 1.888, 13.115], [-4.807, -3.092, 13.135], [-11.451, -0.699, 13.669], [-11.482, -5.669, 13.56], [-3.999, -0.71, 13.671], [-7.135, -7.992, 13.991], [-7.218, 1.942, 13.967], [-7.206, -3.03, 13.96], [-6.493, -5.51, 14.111], [-13.929, -5.509, 14.023], [-6.441, -0.527, 14.071], [-23.252, -1.613, 15.73], [-16.476, -4.52, 14.35], [-17.992, -7.671, 15.248], [-19.394, -4.477, 15.928], [-20.378, -7.196, 16.005], [-19.5, -9.651, 15.981], [-21.991, -4.28, 16.417], [-22.979, -6.676, 15.926], [-22.174, -9.234, 16.42], [-23.142, -11.557, 15.913], [-23.928, -4.695, 14.545], [-25.383, -7.332, 15.434], [-24.014, -9.547, 14.476], [-24.362, -13.712, 16.696], [-27.938, -7.167, 16.108], [-26.748, -9.534, 15.822], [-18.065, -2.27, 15.154], [-29.297, -9.504, 16.457], [-20.554, -2.043, 16.095], [-15.785, -4.993, 18.625], [-18.248, -4.099, 18.707], [-17.765, -6.315, 17.419], [-20.605, -3.318, 18.442], [-20.089, -5.928, 18.417], [-19.239, -8.471, 18.429], [-23.121, -2.629, 18.324], [-22.613, -5.219, 18.666], [-21.858, -7.791, 18.489], [-21.5, -10.472, 18.567], [-24.648, -4.764, 17.154], [-24.333, -7.234, 18.024], [-23.884, -9.692, 18.46], [-23.617, -12.212, 18.599], [-19.129, -11.197, 18.364], [-26.242, -8.918, 18.446], [-25.876, -11.452, 17.668], [-21.197, -13.074, 18.519], [-20.77, -0.756, 18.582], [-22.292, -1.128, 20.829], [-17.205, -5.323, 20.829], [-16.814, -7.945, 20.829], [-19.553, -4.536, 20.829], [-19.162, -7.158, 20.829], [-18.77, -9.78, 20.829], [-21.901, -3.75, 20.829], [-21.51, -6.372, 20.829], [-21.118, -8.994, 20.829], [-20.727, -11.616, 20.829], [-23.858, -5.585, 20.829], [-23.466, -8.207, 20.829], [-23.075, -10.829, 20.829], [-22.684, -13.451, 20.829], [-25.814, -7.42, 20.829], [-25.423, -10.042, 20.829], [-17.596, -2.701, 20.829], [-27.771, -9.256, 20.829], [-19.944, -1.914, 20.829], [-15.77, -4.973, 23.2], [-18.118, -4.187, 23.2], [-17.727, -6.809, 23.2], [-20.466, -3.4, 23.2], [-20.075, -6.022, 23.2], [-19.684, -8.644, 23.2], [-22.814, -2.614, 23.2], [-22.423, -5.236, 23.2], [-22.032, -7.858, 23.2], [-21.64, -10.48, 23.2], [-24.771, -4.449, 23.2], [-24.38, -7.071, 23.2], [-23.988, -9.693, 23.2], [-23.597, -12.315, 23.2], [-19.292, -11.266, 23.2], [-26.336, -8.906, 23.2], [-25.945, -11.528, 23.2], [-21.249, -13.102, 23.2], [-20.858, -0.778, 23.2]]}, "work_of_adhesion_is_capped": "The calculated work to part is larger than the metal's own work of cohesion, so the work of adhesion is the latter. The work to part is the interface's, and a margin of under about 0.1 J/m² doesn't settle which would break first.", "notes_on_the_results": {"warnings": ["The first layer's atoms have moved sideways against one another by 0.9 Å in rms, so that layer has turned or rearranged under the rest of the film, and the results are for that structure. In PET-MAD this placing takes 1.69 J/m² to part, against a median of 1.65 for all 16.", "The first layer has been pulled out of shape. For 2 of its 19 Zn, the nearest atom of the film's other layers is 3.78 to 3.99 Å away, against 2.78 Å as it was laid. Parting the film just behind that layer wasn't calculated.", "Relaxed from where they part, the two sides would give 1.95 J/m². The work to part is less, since a side lies lower when it's relaxed as it was first made.", "In every placing that PET-MAD tried, some atom left its layer, so this interface is not abrupt."]}, "run_times": ["search of a film's placings with PET-MAD (148 atoms): 225 s on 16 vCPUs (AMD EPYC).", "r²SCAN+rVV10 relaxation of a slab, 6 runs (72 to 148 atoms): 53 to 1,036 s each on 16 vCPUs (AMD EPYC, Intel Xeon)."]}